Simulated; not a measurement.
{"formula": "Cs3Cu2I5", "space_group": "Pnma", "property": "a calculation that gave no result", "of": "a U for most anions' p and metals' d shells, and the gap", "method": {"name": "ACBN0, starting from the crystal as relaxed in r²SCAN+rVV10", "program": "Octopus 16.4", "in_general": "ACBN0 gives most anions' p shells and most metals' filled or filling d shells a U, from their Hartree–Fock energy, self-consistently in PBEsol without spin–orbit coupling. Its orbitals aren't orthogonalised, which can change gaps by 1 eV. A magnet starts from its ground state's order, and its orbitals' states aren't searched. On 67 crystals, four magnetic, our tests missed measured gaps by 0.5 eV on average, and by up to 2.4. Our own scripts read the gaps from them."}, "notes": ["Its times may leave out other runs that it had begun."], "structure": {"cell": {"a": 10.089, "b": 11.576, "c": 14.145}, "sites": [["Cs", "4c", 0.0887, 0.25, 0.0505], ["Cs", "8d", 0.0521, 0.5107, 0.3224], ["Cu", "4c", 0.2118, 0.25, 0.4548], ["Cu", "4c", 0.2409, 0.25, 0.6268], ["I", "4c", 0.1593, 0.25, 0.7938], ["I", "4c", 0.2957, 0.25, 0.2841], ["I", "4c", 0.4615, 0.25, 0.0116], ["I", "8d", 0.1938, 0.5589, 0.0497]], "relaxed_in": "r²SCAN+rVV10", "starting_structure": "a measured one from the Crystallography Open Database"}, "notes_on_the_results": {"notes": ["The calculation was stopped at our limit on time or memory, which doesn't show that ACBN0 fails here."]}, "run_times": {"this_calculation": ["Octopus, PBEsol ACBN0 self-consistent DFT+U ground state, unfinished (40 atoms, 2×2×2 k-mesh, 60×68×84 real-space grid): 9.8 h on 60 vCPUs (Intel Xeon)."]}}